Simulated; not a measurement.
{"formula": "CuTiTaS4", "space_group": "Imma", "property": "orbital make-up of the electronic states", "method": {"name": "r²SCAN, with Löwdin's projections of the states", "program": "our DFT code", "known_error": "In our tests on 61 crystals, our DFT code and VASP agreed within 0.05 eV on a centre and 1 point on a share nine times in ten, but another choice of orbitals often changes a share by 10 to 60% of itself, and typically moves a centre by 0.1 eV, or by 0.3 for an early metal's d and 0.7 for a metal's p."}, "notes": ["Our DFT code projects the states on free atoms' orbitals, made orthogonal by Löwdin's method, and our own script averages over energy, so counts and shares are approximate.", "A shell's centre is the mean energy of the middle 80% of its filled states, over all its element's atoms, and its marks are the means around their 10% and 90% points. Its count includes its share of the bonds, so a formally empty shell has one too.", "Energies are from the Fermi level, and states are counted down to −12 eV, or −17 for Ti 3d, Ta 5d and S 3p. A shell may have gaps between its marks, so its centre is a mean and needn't be a level. Weight in a distant band can pull a mark far out, and the centre too.", "Densities of states are of both spins, and are converged to about 5%, except beside narrow peaks and in dips. Those at the Fermi level are averaged over about 0.1 eV, so beside a steep edge they take in its tail.", "The rest of the states lies in shells that aren't named, such as most elements' outer s, or in no orbital, as between the atoms. Most metals' empty p shells aren't projected on, so their neighbours' counts and shares take in part of that weight.", "These states are calculated without spin–orbit coupling, which would split Ta 5d.", "The remaining notes are on the crystal's structure and ground state.", "Without a U, r²SCAN can turn an insulating sulfide or selenide with moments into a metal, as r²SCAN did GaV₄S₈ in our tests, though most such metals had no gap in HSE06 either."], "caution": "The crystal's structure or ground state is in some doubt; see the notes after the results.", "structure": {"cell": {"a": 6.983, "b": 7.191, "c": 10.013}, "sites": [["Cu", "4e", 0, 0.25, 0.6266], ["Ti", "4a", 0, 0, 0], ["Ta", "4c", 0.25, 0.25, 0.25], ["S", "8h", 0, 0.0057, 0.2471], ["S", "8i", 0.2414, 0.25, 0.0036]], "relaxed_in": "r²SCAN", "starting_structure": "a calculated one from the Alexandria database"}, "values": {"filled_shells": {"Cu 3d": {"electrons_per_atom": 9.7, "centre_eV": -2.9, "lower_mark_eV": -5.0, "upper_mark_eV": -1.8}, "Ti 3d": {"electrons_per_atom": 2.7, "centre_eV": -3.01, "lower_mark_eV": null, "upper_mark_eV": -0.2}, "Ta 5d": {"electrons_per_atom": 3.7, "centre_eV": null, "lower_mark_eV": null, "upper_mark_eV": -0.4}, "S 3p": {"electrons_per_atom": 4.7, "centre_eV": -4.54, "lower_mark_eV": -6.5, "upper_mark_eV": -2.2}}, "states_at_the_fermi_level_per_eV_per_atom": 0.45, "mean_states_per_eV_per_atom_in_ranges_from_the_fermi_level": {"−1.5 to 0 eV": 0.26, "−0.3 to 0 eV": 0.5, "0 to 0.3 eV": 0.44, "0 to 1.5 eV": 0.62}, "shares_at_the_fermi_level_percent": {"Ti 3d": 47, "Ta 5d": 29, "S 3p": 14, "Cu 3d": 3, "the rest": 6}, "states_at_the_fermi_level_per_eV_per_atom_of_its_element": {"Cu 3d": 0.084, "Ti 3d": 1.49, "Ta 5d": 0.92, "S 3p": 0.11}}, "ground_state": {"method": "r²SCAN", "program": "our DFT code", "energy_above_hull_meV_per_atom": 48, "magnetic_order": "antiferromagnetic"}, "notes_on_the_results": {"notes": ["Part of Ta 5d lies far down, among the s bands, which pull its lower mark down to −10.6 eV, and can pull its centre too, which comes out at −4.11 eV, so neither is given as a value.", "Part of Ti 3d lies far down, among the s bands, which pull its lower mark down to −8.0 eV, so that isn't given as a value.", "Within 1.5 eV of the Fermi level the density of states, per eV and atom and averaged over about 0.1 eV, is highest (1.02) at +1.10 eV. It stays above half of that from +0.33 to +1.38 eV. Within 1.5 eV of the Fermi level it is lowest (0.056) at −0.95 eV.", "The remaining notes are on the crystal's structure and ground state.", "DFT often gives a metal weak moments that the real one lacks, so this one's may not be real."]}, "run_times": {"this_property": ["Our DFT code, r²SCAN single point with density of states (28 atoms, 100 k-points, 630-point k-mesh for the density of states, spin-polarised): 3.0 min on 16 vCPUs (AMD EPYC)."]}}